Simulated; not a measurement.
{"what": "The least recoil energy that knocks As off a surface, as in sputtering and in the ion step of plasma atomic layer etching", "surface": "bare GaAs(110)", "kick": "It's given to the As atom, along the outward normal.", "series": "Other records change the material, its ending, the modifier, its coverage, the kicked atoms or the angle.", "method": "Born–Oppenheimer molecular dynamics in plane-wave PAW DFT, with r²SCAN in VASP, a cutoff of 400 eV and no dipole correction. It has a shifted 2×2 mesh, Gaussian smearing of 0.08 eV, whose free energy it follows, and the PAW files As and Ga_d.", "search": "The kicked atoms are given one common velocity, and the rest start still, at 0 K. Velocity Verlet moves them on VASP's forces, with no thermostat and a time step that keeps each move under about 0.1 Å. As bonds stretch, the electrons are solved again from spin-polarised starts, and a lower state is taken. A trial near the threshold then goes back to about where that state became the lower. The energy that it still gains is added to the outward motion of the kicked atoms and their ligands. A trial ends once the leading atom has turned back, or has come clear, with whatever it carries, by 2.5 Å more than the covalent radii's sum and at least 4 Å, or by 0.8 Å less once it's over the whole slab and pulled by under 0.2 eV/Å. One that does neither in 1.6 ps or 700 steps, or that nears the slab's next image, counts as not leaving. One that is clear counts as leaving if it has energy to spare. That is its kinetic energy along the normal, less the binding that remains and the numerical drift of the total energy, of which a hot molecule, or one with atoms that weren't kicked, is charged only its rise's share. The binding comes from the slab and the fragment calculated apart, each neutral and as it stands. Kicks are tried until one that takes it off and one that doesn't lie within 6%. That assumes that a stronger kick never does less, which can fail where the atom runs into others or can take them with it. Where that seemed likely, a weaker kick was tried too.", "limits": "This is one site and one direction, and counts only the first flight. What leaves is taken to be neutral, and the electrons stay in their lowest state that was found. Their total spin is free to change, which a real flight may be too quick for, and would then cost more. There are no vibrations, which would spread the threshold, and no spin–orbit coupling, which would lower it for a heavy open-shell atom. It isn't the ion energy at which sputtering begins, since an ion passes on only part of its energy, and that has to be turned outwards.", "check_against_measurements": "Three thresholds in r²SCAN were checked against electron-beam damage. A threshold's largest part is the energy to free an atom, which was checked by 24 elements' cohesive energies, without zero-point or spin–orbit terms. In r²SCAN those are a mean of 0.36 eV (6%) off, and the differences between elements 0.51 eV (25%), of which 94% have the right sign. The three thresholds meet the marks that were set beforehand, and those differences miss theirs, of 20%. Neither check has a surface of this sort, so it's unchecked.", "slab": "Ga₃₀As₃₀, over 135 Å². The slab was cut from the bulk crystal, with 5 atomic layers and a bare, relaxed back. The lowest 2 are held. Its lattice is r²SCAN+rVV10's, from our DFT code. Its free atoms were relaxed in r²SCAN in VASP, to a largest force of 0.02 eV/Å.", "threshold_in_r²SCAN": {"eV": 7.71, "between_eV": [7.503, 7.916], "found": "as the middle of those two kicks, to within 2.7%", "the_As_leaves_just_above_it_as": "As", "ratio_to_the_frozen_removal_energy": 1.34}, "the_kicked_atoms": {"about": "In r²SCAN, before the kick. Bonds are judged by distance, up to 1.25 times the covalent radii's sum, but none is counted between a compound's cations, and only one for an H on a non-metal. Bader's charges scatter by about 0.1 e between like atoms.", "kicked_mass_Da": 74.9, "depth_of_the_As_under_the_highest_atom_Å": 0.0, "bonds_to_the_rest_Å": {"As–Ga": [2.42, 2.42, 2.48]}, "Bader_charges_e": {"the_kicked_As": -0.6, "mean_of_the_atoms_that_hold_it": {"Ga": 0.66}}, "the_slab's_gap_on_these_k_points_eV": 1.73}, "frozen_removal_energy": {"about": "The energy to take the kicked atoms far away with every atom frozen, theirs and the slab's, as single points on the r²SCAN structure. The slab and the free atoms are each neutral, and each the lowest that a few starting spins led to. The other methods start from r²SCAN's electronic states, and only rVV10 has long-range dispersion. Nothing relaxes, so it's more than a desorption energy.", "eV": {"r²SCAN": 5.75, "r²SCAN+rVV10": 5.92, "PBEsol": 5.91, "RPBE": 4.94, "HSE06": 5.7}, "the_methods": "agree that it costs energy", "spread_eV": 0.98, "spread_%_of_r²SCAN's": 17.1, "moments_in_r²SCAN_μB": {"free As": 3, "the slab that is left": 1.0}}, "trials_in_r²SCAN": [{"kick_eV": 7.503, "outcome": "the As turned back", "after_fs": 187, "steps_calculated": 54, "highest_rise_Å": 3.02, "gained_by_changes_of_spin_state_eV": 0.04, "drift_of_the_total_energy_%_of_the_kick": 0.4}, {"kick_eV": 7.916, "outcome": "As leaves", "after_fs": 212, "steps_calculated": 61, "highest_rise_Å": 4.05, "kinetic_energy_along_the_normal_eV": 0.22, "binding_that_remains_eV": 0.11, "spare_eV": 0.1, "gained_by_changes_of_spin_state_eV": 0.04, "drift_of_the_total_energy_%_of_the_kick": 0.1}, {"kick_eV": 8.351, "outcome": "As leaves", "after_fs": 164, "steps_calculated": 58, "highest_rise_Å": 4.15, "kinetic_energy_along_the_normal_eV": 0.97, "binding_that_remains_eV": 0.1, "spare_eV": 0.86, "gained_by_changes_of_spin_state_eV": 0.03, "drift_of_the_total_energy_%_of_the_kick": 0.2}], "the_slowest_flight_that_left": {"about": "In r²SCAN, after the kick of 7.916 eV. The rise, the kinetic energy and the pull are along the normal, for the centre of mass of the kicked atoms with any ligands that hung on them, less any that have broken away. Their moment is that within the PAW spheres, which hold only part of it.", "columns": ["fs", "rise_Å", "kinetic_energy_eV", "the_cell's_potential_energy_eV", "pull_back_eV_per_Å", "moment_μB"], "rows": [[13.18, 0.58, 6.98, 0.92, 2.81, 0.0], [24.25, 1.03, 5.52, 2.26, 3.6, 0.0], [39.73, 1.56, 3.66, 3.76, 3.14, 0.31], [58.73, 2.07, 2.21, 4.74, 2.57, 0.44], [81.86, 2.56, 1.34, 5.37, 1.67, 0.94], [109.38, 3.01, 0.82, 5.82, 0.94, 1.06], [152.2, 3.54, 0.41, 6.47, 0.59, 1.18], [206.05, 4.01, 0.23, 6.7, 0.2, 1.25]], "hardest_pull_eV_per_Å": 3.7, "at_a_rise_of_Å": 1.2, "as_As_comes_clear": {"angle_from_the_normal_deg": 56, "kinetic_energy_of_its_sideways_motion_eV": 0.49, "kinetic_energy_of_the_slab_eV": 0.57, "largest_move_of_an_atom_of_the_slab_Å": 0.92}}, "least_energy_of_a_particle_that_could_give_the_kick": {"about": "By the kinematics of one elastic head-on collision, from the r²SCAN threshold. They hold only for one direct hit from behind the atom, as by an electron that has crossed a thin foil, and aren't thresholds for a plasma's ions.", "an_ion_eV": {"He": 40.0, "Ne": 11.5, "Ar": 8.5, "Kr": 7.73, "Xe": 8.33}, "an_electron_keV": 217.0}, "tests_of_the_method": {"The frozen removal energy in r²SCAN on a Γ-centred 3×3 mesh": {"eV": 5.7, "difference_eV": -0.05, "difference_%": -0.9}}, "structure": {"about": "In Å, with atoms counted from 0.", "cell": [[11.98, 0.0, 0.0], [0.0, 11.295, 0.0], [0.0, 0.0, 22.5]], "symbols": ["Ga", "Ga", "Ga", "Ga", "Ga", "Ga", "As", "As", "As", "As", "As", "As", "Ga", "Ga", "Ga", "Ga", "Ga", "Ga", "As", "As", "As", "As", "As", "As", "Ga", "Ga", "Ga", "Ga", "Ga", "Ga", "As", "As", "As", "As", "As", "As", "Ga", "Ga", "Ga", "Ga", "Ga", "Ga", "As", "As", "As", "As", "As", "As", "Ga", "Ga", "Ga", "Ga", "Ga", "Ga", "As", "As", "As", "As", "As", "As"], "positions": [[7.987, 0.396, 2.671], [7.987, 6.044, 2.671], [0.0, 0.397, 2.671], [0.0, 6.044, 2.671], [3.993, 0.396, 2.671], [3.993, 6.044, 2.671], [9.984, 1.584, 2.0], [9.984, 7.231, 2.0], [1.997, 1.584, 2.0], [1.997, 7.231, 2.0], [5.99, 1.583, 2.001], [5.99, 7.231, 2.0], [9.984, 2.787, 4.159], [9.984, 8.434, 4.158], [1.996, 2.787, 4.159], [1.997, 8.434, 4.158], [5.99, 2.787, 4.159], [5.99, 8.434, 4.159], [0.0, 4.211, 4.239], [0.0, 9.858, 4.238], [3.993, 4.21, 4.238], [3.994, 9.858, 4.238], [7.987, 4.21, 4.238], [7.987, 9.858, 4.238], [0.0, 5.648, 6.238], [0.0, 11.295, 6.238], [3.993, 5.647, 6.238], [3.993, 11.295, 6.238], [7.987, 5.648, 6.238], [7.987, 11.295, 6.238], [1.997, 7.088, 6.247], [1.997, 1.441, 6.246], [5.99, 7.089, 6.247], [5.99, 1.441, 6.247], [9.984, 7.088, 6.247], [9.984, 1.441, 6.247], [1.997, 8.445, 8.333], [1.997, 2.798, 8.334], [5.99, 8.445, 8.333], [5.99, 2.798, 8.334], [9.984, 8.446, 8.334], [9.984, 2.798, 8.334], [3.993, 9.867, 8.253], [3.993, 4.22, 8.253], [7.987, 9.867, 8.253], [7.987, 4.219, 8.253], [0.0, 9.867, 8.253], [0.0, 4.22, 8.254], [3.994, 0.4, 9.839], [3.994, 6.048, 9.839], [7.987, 0.4, 9.839], [7.987, 6.047, 9.839], [0.0, 0.4, 9.839], [0.0, 6.048, 9.839], [5.99, 1.592, 10.503], [5.99, 7.24, 10.503], [9.983, 1.593, 10.503], [9.984, 7.24, 10.504], [1.997, 1.592, 10.503], [1.997, 7.24, 10.502]], "held_atoms": [0, 1, 2, 3, 4, 5, 6, 7, 8, 9, 10, 11, 12, 13, 14, 15, 16, 17, 18, 19, 20, 21, 22, 23], "kicked_atoms": [54], "direction_of_the_kick": [0, 0, 1], "moves_of_over_0.2_Å_by_the_end_of_the_trial_at_7.916_eV": {"Ga 27": [0.01, -0.06, 0.22], "Ga 29": [-0.01, -0.06, 0.22], "Ga 36": [0.17, 0.19, 0.14], "Ga 38": [0.0, 0.19, 0.06], "Ga 40": [-0.17, 0.19, 0.14], "As 42": [0.14, 0.34, 0.43], "As 44": [-0.14, 0.34, 0.43], "Ga 48": [0.65, 0.34, 0.55], "Ga 50": [-0.65, 0.34, 0.56], "As 54": [0.0, -1.84, 4.05], "As 56": [-0.09, 0.18, 0.16], "As 58": [0.09, 0.18, 0.17]}}, "run_times": ["r²SCAN relaxation in VASP (60 atoms): 1,021 s on 32 vCPUs (AMD EPYC).", "single point in VASP (r²SCAN), 6 runs (59 to 60 atoms): 191 to 1,232 s each on 32 vCPUs (AMD EPYC, Intel Xeon).", "single points of a free atom or molecule in VASP, in several spin states (r²SCAN) (1 atoms): 26 s on 16 vCPUs (Intel Xeon).", "a leg of a r²SCAN trajectory in VASP, 11 runs (60 atoms): 2,271 to 6,274 s each on 32 vCPUs (AMD EPYC, Intel Xeon).", "single points in VASP (r²SCAN, r²SCAN+rVV10, PBEsol, RPBE), 2 runs (59 to 60 atoms): 390 to 860 s each on 32 vCPUs (AMD EPYC, Intel Xeon).", "single points of a free atom or molecule in VASP, in several spin states (r²SCAN, r²SCAN+rVV10, PBEsol, RPBE) (1 atoms): 74 s on 16 vCPUs (AMD EPYC).", "r²SCAN single point in VASP, with Bader's charges by critic2 (60 atoms): 197 s on 32 vCPUs (AMD EPYC).", "single points in VASP (r²SCAN, HSE06), 2 runs (59 to 60 atoms): 2,376 to 5,880 s each on 32 vCPUs (AMD EPYC).", "single points of a free atom or molecule in VASP, in several spin states (r²SCAN, HSE06) (1 atoms): 44 s on 16 vCPUs (AMD EPYC)."]}